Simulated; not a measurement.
{"formula": "Sr2Au4InSi3", "space_group": "P-4m2", "property": "plasma frequency and Fermi velocity", "method": {"name": "r²SCAN", "program": "The DFT code and BoltzTraP2 26.3.1", "known_error": "In our tests on 28 metals, its plasma frequencies missed the measured ones by 13% in the median and were mostly too high, most of all in the magnets Fe and FeSn, at 1.7 and 2.6 times the measured."}, "notes": ["BoltzTraP2 interpolated the bands from 252 irreducible k-points. The sums over the Fermi surface are at 300 K, without spin–orbit coupling. The plasma frequency is Drude's, unscreened. All electrons are taken to have one mean free path λ, which isn't calculated. Correlations that make electrons heavier are left out."], "values": {"plasma_frequency_eV": 5.33, "rms_fermi_velocity_1e5_m_per_s": 7.72, "resistivity_times_mean_free_path_1e-16_ohm_m2": 13.9, "lowest_plasma_frequency_eV": 4.95, "highest_plasma_frequency_eV": 5.52, "resistivity_times_mean_free_path_along_best_axis_1e-16_ohm_m2": 12.8, "resistivity_times_mean_free_path_along_worst_axis_1e-16_ohm_m2": 16.6}, "structure": {"cell": {"a": 4.417, "c": 10.799}, "sites": [["Sr", "2g", 0, 0.5, 0.2391], ["Au", "1a", 0, 0, 0], ["Au", "1b", 0.5, 0.5, 0], ["Au", "2g", 0, 0.5, 0.6493], ["In", "1c", 0.5, 0.5, 0.5], ["Si", "1d", 0, 0, 0.5], ["Si", "2g", 0, 0.5, 0.8763]], "relaxed_in": "r²SCAN", "starting_structure": "a calculated one from the Alexandria database"}, "ground_state": {"method": "r²SCAN", "program": "dft", "energy_above_hull_meV_per_atom": 36, "magnetic_order": "none"}, "notes_on_the_results": {"notes": ["The plasma frequency is 5.52 eV in the ab plane and 4.95 along c, with a root mean square of 5.33. On their own k-mesh, these sums have 0.38 states per eV and atom at the Fermi level.", "The resistivity times λ is 12.8 × 10⁻¹⁶ Ω m² in the ab plane and 16.6 along c, with a harmonic mean of 13.9."]}, "run_times": {"this_property": ["r²SCAN single point with band energies (10 atoms, 256 k-points, bands at 50 k-points): 29 s on 4 vCPUs (AMD EPYC).", "r²SCAN single point with band energies, 4 runs (10 atoms, 256 k-points): from 15 s (bands at 105 k-points) to 36 s (bands at 320 k-points) on 16 vCPUs (AMD EPYC), summing to 1.7 min.", "BoltzTraP2, band interpolation and Boltzmann transport, 3 runs (10 atoms, 6 bands): from 7 s (50 irreducible k-points) to 8 s (105 irreducible k-points) on 4 vCPUs (AMD EPYC), summing to 22 s.", "Together these used 31 vCPU-minutes."]}}